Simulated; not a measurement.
{"formula": "Mo3Al2C", "space_group": "P4_132", "property": "core-level binding energy in X-ray photoemission", "of": {"line": "Al 2p3/2"}, "method": {"name": "HSE06 without the valence electrons' spin–orbit coupling, with a core electron lifted to the Fermi level on one atom in a supercell of 48 atoms, and the valence electrons relaxed (ΔSCF)", "program": "dft", "known_error": "In our tests without moments, this calculation in HSE06 missed 25 measured lines of B to Ti by 0.45 eV on average, mostly on the low side."}, "notes": ["The energies are the calculation's own, with no measured line to set their scale. In the supercell, the DFT code's search for a lower state of the electrons was off. Satellites, vibrations and surfaces are left out."], "structure": {"cell": {"a": 6.853}, "sites": [["Mo", "12d", 0.125, 0.2015, 0.4515], ["Al", "8c", 0.0668, 0.0668, 0.0668], ["C", "4a", 0.375, 0.375, 0.375]], "relaxed_in": "r²SCAN", "starting_structure": "a calculated one from the Materials Project"}, "values": {"binding_energy_from_the_fermi_level_eV": 72.63, "counted_from": "the Fermi level"}, "ground_state": {"method": "r²SCAN", "program": "dft", "energy_above_hull_meV_per_atom": 61, "magnetic_order": "none"}, "notes_on_the_results": {"notes": ["The same calculation in plain r²SCAN gives 74.10 eV. Part of that difference is the core's own, and alike in all of the element's crystals."]}, "run_times": {"this_property": ["HSE06 single point (24 atoms, 128 k-points): 2.1 min on 16 vCPUs (AMD EPYC).", "HSE06 ΔSCF core-level binding energy from a ground state and a spin-polarised core-hole run (48 atoms, 4×4×4 k-mesh): 66 min on 32 vCPUs (AMD EPYC).", "r²SCAN single point (24 atoms, 128 k-points): 9 s on 4 vCPUs (AMD EPYC).", "r²SCAN ΔSCF core-level binding energy from a ground state and a spin-polarised core-hole run (48 atoms, 4×4×4 k-mesh): 74 s on 16 vCPUs (AMD EPYC).", "Together these used 36 vCPU-hours."]}}